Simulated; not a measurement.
{"formula": "Ca2Pt4Ga3Ge", "space_group": "P-4m2", "property": "electric field gradients and quadrupole couplings", "method": {"name": "r²SCAN", "program": "dft", "known_error": "These runs use's own PAW data, which differ from the ground state's."}, "notes": ["The gradients are for atoms at rest. Vzz is the tensor's principal value of largest size. A coupling is the size of eQVzz/h, for the isotope's tabulated quadrupole moment Q (Stone, IAEA, INDC(NDS)-0833, 2021). A site's number counts its element's sites in the structure's order.", "Spin–orbit coupling is left out, which can move the gradients at and beside Pt. In our tests it moved some heavy elements' by next to nothing, and Bi's in Bi₂Se₃ by over half."], "caution": "Some of these results are doubtful; see the notes after them.", "values": {"sites": {"Ca": {"Vzz_1e21_V_per_m2": 1.38, "asymmetry": 0.23, "isotope": "43Ca", "quadrupole_coupling_size_MHz": 1.36, "highest_NQR_line_MHz": 0.29}, "Pt1": {"Vzz_1e21_V_per_m2": 9.83, "asymmetry": 0.0, "Vzz_axis": "along c"}, "Pt2": {"Vzz_1e21_V_per_m2": 9.68, "asymmetry": 0.0, "Vzz_axis": "along c"}, "Pt3": {"Vzz_1e21_V_per_m2": 11.3, "asymmetry": 0.79, "Vzz_axis": "at right angles to c"}, "Ga1": {"Vzz_1e21_V_per_m2": -3.89, "asymmetry": 0.0, "isotope": "69Ga", "quadrupole_coupling_size_MHz": 16.1, "highest_NQR_line_MHz": 8.05}, "Ga2": {"Vzz_1e21_V_per_m2": -6.25, "asymmetry": 0.04, "isotope": "69Ga", "quadrupole_coupling_size_MHz": 25.8, "highest_NQR_line_MHz": 12.9}, "Ge": {"Vzz_1e21_V_per_m2": -5.26, "asymmetry": 0.0, "isotope": "73Ge", "quadrupole_coupling_size_MHz": 25.0, "highest_NQR_line_MHz": 4.16}}}, "structure": {"cell": {"a": 4.18, "c": 10.642}, "sites": [["Ca", "2g", 0, 0.5, 0.2526], ["Pt", "1a", 0, 0, 0], ["Pt", "1b", 0.5, 0.5, 0], ["Pt", "2g", 0, 0.5, 0.633], ["Ga", "1c", 0.5, 0.5, 0.5], ["Ga", "2g", 0, 0.5, 0.8656], ["Ge", "1d", 0, 0, 0.5]], "relaxed_in": "r²SCAN", "starting_structure": "a calculated one from the Alexandria database"}, "ground_state": {"method": "r²SCAN", "program": "dft", "energy_above_hull_meV_per_atom": 12, "magnetic_order": "none"}, "notes_on_the_results": {"notes": ["By Löwdin's projections in the DFT code, Pt1's d orbitals hold 9.01 electrons, and dxy + dx²−y² − (dxz + dyz)/2 − dz² is −0.10, with z along the axis of Vzz; Pt2's d orbitals hold 9.01 electrons, and dxy + dx²−y² − (dxz + dyz)/2 − dz² is −0.09, with z along the axis of Vzz; Pt3's d orbitals hold 9.02 electrons, and dxy + dx²−y² − (dxz + dyz)/2 − dz² is 0.00, with z along the axis of Vzz. These counts move charge from anions to cations, so they compare only between sites with like neighbours, and to about 0.03 electron. A positive imbalance makes Vzz more positive, but uneven p orbitals, which aren't counted, often outweigh it.", "The gradient at Pt1, Pt2 and Pt3 is what is left of large parts that cancel.", "At Ca, Ga1, Ga2 and Ge, a coarser mesh of k-points may change the gradient by up to a quarter, or by 0.04 × 10²¹ V/m² where it is small.", "We haven't compared a gradient at Pt1, Pt2 and Pt3 with measurement, so the known error doesn't cover it."]}, "run_times": {"this_property": ["r²SCAN single point with electric field gradients (10 atoms, 2,250 k-points): 2.9 min on 4 vCPUs (Intel Xeon).", "r²SCAN single point with electric field gradients on a coarser k-mesh as a check (10 atoms, 968 k-points): 51 s on 4 vCPUs (Intel Xeon).", "r²SCAN single point (10 atoms, 486 k-points): 37 s on 4 vCPUs (AMD EPYC).", "Together these used 18 vCPU-minutes."]}}